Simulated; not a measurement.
{"formula": "MgCd2ZnTe4", "space_group": "I-4", "property": "point defect", "of": {"defect": "Al on Mg's site"}, "method": {"name": "r²SCAN+rVV10 supercell at one k-point, searched from several starting structures in PBEsol, corrected for its size, and set against HSE06's band edges", "program": "VASP 6.6.1, with our DFT code for the band edges and the permittivity, and pydefect 0.10.1 for the correction", "known_error": "Twenty donors' levels were 0.15 eV from measured ones on average, but the seven deeper than 0.1 eV were 0.4 off and the worst 1.4; formation energies were 0.5 eV off for Schottky and Frenkel pairs, nearly all in halides, and a like calculation of neutral oxygen vacancies was 0.8 eV off."}, "notes": ["Charges from +1 to −1 were calculated, in a supercell of 48 atoms whose images lie 11.9 Å apart. There, at one mean-value k-point, away from Γ, VASP relaxed eleven defect structures with PBEsol, and then, with r²SCAN+rVV10, the best at each charge that the defect held. A relaxation stops, often at its first step in the second functional, once it is predicted to gain under 4 meV more in the first or 8 meV in the second, and that gain is counted. One that runs out of steps may have up to 50 meV left. The size correction (after Kumagai and Oba) uses a static permittivity of 9.5 to 9.6 by axis.", "Only the nearest neighbours are listed, so longer bonds may be left out.", "The remaining notes are on the crystal's structure and ground state.", "The gap in r²SCAN+rVV10 is typically 20 to 30% too narrow, by our tests.", "With spin–orbit coupling a gap in r²SCAN+rVV10 is usually too narrow, so it needn't be nearer the real one than the gap without."], "structure": {"cell": {"a": 6.387, "c": 12.766}, "sites": [["Mg", "2a", 0, 0, 0], ["Cd", "2b", 0, 0, 0.5], ["Cd", "2c", 0, 0.5, 0.25], ["Zn", "2d", 0, 0.5, 0.75], ["Te", "8g", 0.2345, 0.2593, 0.8711]], "relaxed_in": "r²SCAN+rVV10", "starting_structure": "a calculated one from the Open Quantum Materials Database"}, "values": {"host_band_gap_eV": 2.14, "stable_charges": [1, 0], "transition_levels": [{"charges": "+1/0", "above_valence_band_eV": 2.12, "below_conduction_band_eV": 0.02, "kind": "shallow donor"}], "formation_energy_with_fermi_level_at_valence_band_top_eV": {"+1": -1.11, "0": 1.01, "-1": 3.5}, "formation_energy_with_fermi_level_in_mid_gap_eV": -0.04, "growth_for_these_energies": {"favours_the_defect": "most", "chemical_potentials_from_elements_at_0_K_eV": {"Al": 0.0, "Mg": -1.11}, "in_equilibrium_with": ["the phases into which the crystal would decompose, in its place", "elemental Al", "solid CdTe from the Materials Project", "solid ZnTe from the Materials Project", "solid CdAl₂Te₄ from the Materials Project"]}}, "ground_state": {"method": "r²SCAN+rVV10", "program": "our DFT code", "energy_above_hull_meV_per_atom": 8, "magnetic_order": "none"}, "notes_on_the_results": {"notes": ["Aligned by the mean electrostatic potential, HSE06's valence-band top lies 0.25 eV below r²SCAN+rVV10's, and its conduction-band bottom 0.16 eV above r²SCAN+rVV10's, whose gap is 1.74 eV with the supercell's settings. These values leave out spin–orbit coupling, which narrows the ground state's gap by 0.26 eV. Unless it is said below, a deep level stays put while those edges move, so its depth changes by that edge's shift.", "The level (+1/0) is shallow: no deeper state of its electron was found by a search that began in PBEsol, and a hydrogen-like model with a calculated band mass of 0.14 free-electron masses binds it by roughly 0.021 eV. No negative state was found to be stable in the gap (though the crossing (+1/−1) lies only 0.16 eV inside the conduction band).", "At a charge of +1, it has 4 Te at 2.65 Å, where Mg had 4 Te at 2.77 Å.", "At a charge of −1 it or the atoms near it can rearrange, but the best such structure that was found misses being stable by 0.35 eV where it comes nearest: it has 3 Te at 2.78 to 2.82 Å, 2 Cd at 2.93 to 3.14 Å and 1 Zn at 3.27 Å, where Mg had 4 Te at 2.77 Å (of which 1 Te is now 4.32 Å away), and lies 1.9 Å off the site.", "These energies put the crystal 8 meV per atom above its competing phases of other formulas, which is within the functional's error, so it is taken as level with them, which narrows the chemical potentials' range or fixes them.", "With the Fermi level less than 1.11 eV above the valence-band top its energy is below zero, so it would form until it had pushed the Fermi level back."]}, "run_times": {"this_property": ["Our DFT code, r²SCAN single point, 2 runs (8 atoms): 14 s (128 k-points) and 20 s (32 k-points) on 4 vCPUs.", "Our DFT code, r²SCAN single point with band energies (8 atoms, 32 k-points, bands at 49 k-points): 5 s on 16 vCPUs (AMD EPYC).", "Our DFT code, r²SCAN single point with band energies, 2 runs (8 atoms): 6 s (75 k-points, bands at 4 k-points) and 12 s (32 k-points, bands at 13 k-points) on 4 vCPUs.", "Our DFT code, HSE06 single point with band energies (8 atoms, 32 k-points, bands at 1 k-point): 43 s on 16 vCPUs (Intel Xeon).", "Our DFT code, r²SCAN DFPT Γ-point phonons, permittivity and Born charges with their ground state (8 atoms, 75 k-points, 7×7×7 k-mesh for the density and further k-points of its own for the field's response): 3.4 min on 4 vCPUs (Intel Xeon 6975P-C).", "pydefect, finite-size charge corrections, 11 runs: 1 to 2 s each on 4 vCPUs (Intel Xeon), summing to 20 s.", "Its runs, timed or not, include those on the perfect crystal, and any on an element, but not those behind its hull of competing phases."]}}